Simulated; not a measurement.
{"formula": "CaBi2HfO6", "space_group": "R3", "property": "relaxed structure and formation energy", "method": {"name": "r²SCAN", "program": "dft", "known_error": "On oxides and halides in our tests, it missed measured formation enthalpies by 0.07 eV per atom and volumes by 1% on average. Its competing phases and elements may have used any of our builds. Put on one zero, their energies agreed within 0.13 meV per atom in nine of ten, but about one magnetic run in fifty ended in another state."}, "notes": ["A learned potential took the relaxation's first steps, and DFT finished it. No distortion of lower symmetry was looked for, except any that an order of spins or orbitals brings, so the crystal may be unstable against one.", "The values with spin–orbit coupling rest on a further run, with no atom moved. All the others leave it out. In our tests on four compounds of Pb, formation energies lay 0.12 eV per atom below measured enthalpies on average without the coupling, and 0.03 below with it.", "The hull is built from a list of measured and predicted phases of these elements, in the same method. Most of those were relaxed by a learned potential and then loosely by DFT, which in a few left the potential's cell as it was.", "In our tests the cohesive energies of 22 transition metals missed by 0.4 eV per atom on average, and a compound carries its elements' errors in proportion.", "Without spin–orbit coupling, which lowers free atoms of Tl, Pb, Bi and Po, the cohesive energy is too high.", "A label such as Bi1 counts that element's sites, in the structure's order.", "The formation energy is relative to fcc Ca, rhombohedral Bi, hcp Hf and O₂ molecules.", "Our list of phases has no other structure of this formula, so none was compared.", "With spin–orbit coupling a gap in r²SCAN is usually too narrow, so it needn't be nearer the real one than the gap without."], "structure": {"cell": {"a": 5.913, "c": 14.847}, "sites": [["Ca", "3a", 0, 0, 0], ["Bi", "3a", 0, 0, 0.2172], ["Bi", "3a", 0, 0, 0.7148], ["Hf", "3a", 0, 0, 0.5053], ["O", "9b", 0.0123, 0.4195, 0.78], ["O", "9b", 0.0284, 0.7519, 0.6079]], "relaxed_in": "r²SCAN", "before_relaxation": {"source": "a calculated one from the Alexandria database", "space_group": "R3", "cell": {"a": 5.917, "c": 15.078}, "sites": [["Ca", "3a", 0, 0, 0], ["Bi", "3a", 0, 0, 0.2171], ["Bi", "3a", 0, 0, 0.7155], ["Hf", "3a", 0, 0, 0.5053], ["O", "9b", 0.0068, 0.4052, 0.7782], ["O", "9b", 0.0223, 0.7442, 0.6053]]}}, "values": {"formation_energy_eV_per_atom": -2.415, "energy_above_hull_meV_per_atom": 54, "cohesive_energy_eV_per_atom": 5.42, "band_gap_eV": 3.6, "gap_is_direct": false, "least_direct_gap_eV": 3.68, "density_g_per_cm3": 8.12, "volume_Å3_per_atom": 14.98, "magnetic_order": "none", "formation_energy_with_spin_orbit_eV_per_atom": -2.321, "band_gap_with_spin_orbit_eV": 3.01, "least_direct_gap_with_spin_orbit_eV": 3.06, "dimensions_of_bonding": 3, "is_polar": true, "nearest_neighbours_Å": {"Hf–O": 2.04, "Bi–O": 2.22, "Ca–O": 2.27}, "neighbours": {"Ca": "6 O (3 at 2.27 and 3 at 2.41 Å) [CaO₆ octahedron, angles 77 to 106°]", "Bi1": "6 O (3 at 2.31 and 3 at 2.48 Å)", "Bi2": "6 O (3 at 2.22 and 3 at 2.63 Å)", "Hf": "6 O (3 at 2.04 and 3 at 2.18 Å) [HfO₆ octahedron, angles 77 to 103°]", "O1": "1 Hf at 2.04 Å, 2 Bi at 2.31 and 2.63 Å and 1 Ca at 2.41 Å", "O2": "1 Hf at 2.18 Å, 2 Bi at 2.22 and 2.48 Å and 1 Ca at 2.27 Å"}, "shortest_distances_of_other_pairs_Å": {"Bi–Hf": 3.11, "Ca–Bi": 3.22}, "lowest_mixture_of_other_formulas": [{"formula": "Bi2O3", "space_group": "P2_1/c", "share_of_atoms": 0.5, "formation_energy_eV_per_atom": -1.284, "structure_is_from": "the Materials Project"}, {"formula": "CaHfO3", "space_group": "Pnma", "share_of_atoms": 0.5, "formation_energy_eV_per_atom": -3.654, "structure_is_from": "the Materials Project"}], "energy_above_that_mixture_meV_per_atom": 54}, "notes_on_the_results": {"notes": ["Through its 6 O, Ca shares a face with 1 Bi, edges with 3 Bi, and corners with 3 Bi and 6 Hf. Through its 6 O, Bi1 shares a face with 1 Ca, edges with 3 Hf, and corners with 3 Ca and 6 Bi (Bi–O–Bi 118 to 126°). Through its 6 O, Bi2 shares a face with 1 Hf, edges with 3 Ca, and corners with 6 Bi (Bi–O–Bi 118 to 126°) and 3 Hf. Through its 6 O, Hf shares a face with 1 Bi, edges with 3 Bi, and corners with 6 Ca and 3 Bi.", "No moments survive from a start with parallel spins.", "The band gap is indirect, from a point near k = (0.33, 0, 1.48) to the zone-boundary point k = (0, 0.5, 1). The least direct gap lies at the zone-boundary point k = (0, 0.5, 1). Here k is in the reciprocal axes of the conventional cell.", "Without spin–orbit coupling, a wide gap in r²SCAN of an oxide of Bi is typically within about 10% of the measured edge of absorption."]}, "run_times": {"relaxation_and_ground_state": ["The learned potential PET-MAD, first guess at the structure, which DFT may not use (10 atoms): 18 s on 4 vCPUs (AMD EPYC).", "r²SCAN single point, 3 runs (10 atoms): from 6 s (50 k-points) to 20 s (320 k-points) on 4 vCPUs (AMD EPYC), summing to 40 s.", "r²SCAN relaxation (10 atoms, 4×4×4 k-mesh, 8 steps): 17 s on 4 vCPUs (AMD EPYC).", "r²SCAN single point with band energies, 3 runs (10 atoms, 4×4×4 k-mesh): from 10 s (bands at 15 k-points) to 15 s (bands at 81 k-points) on 4 vCPUs (AMD EPYC), summing to 38 s.", "r²SCAN+SOC single point with band energies (10 atoms, 50 k-points, bands at 10 k-points): 15 s on 4 vCPUs (AMD EPYC).", "r²SCAN+SOC single point with band energies (10 atoms, 50 k-points, with a search for the band edges over many further k-points): 11 s on 16 vCPUs (AMD EPYC).", "Together these used 11 vCPU-minutes."]}}